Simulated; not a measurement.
{"formula": "Zr2TiIn2", "space_group": "C2/m", "property": "Bader charges", "method": {"name": "r²SCAN, with Bader's analysis of the density", "program": "our DFT code", "known_error": "In our tests on over 100 crystals, our DFT code's and VASP's mean charges of an element differed by 0.01 e in the median, and by about 0.3 e at most, in perchlorates, where our DFT code's match a calculation with all the electrons."}, "notes": ["A Bader charge is not an oxidation state: in a salt it's usually smaller, and in an alloy it also counts how the atoms share the space.", "Our own script averages the atoms' charges, and gives any maximum of the density on a bond between two like atoms of a non-metal or metalloid to those atoms.", "Electrons between the atoms, as in an electride, count as an atom's unless the density has a maximum there.", "The remaining notes are on the crystal's structure and ground state.", "r²SCAN can give a metal moments that are too large, or that the real one lacks, and can choose the wrong order."], "values": {"mean_charges_e": {"Zr": 0.69, "Ti": 0.63, "In": -1.0}, "mean_basin_volumes_Å3": {"Zr": 19.8, "Ti": 15.5, "In": 26.2}}, "structure": {"cell": {"a": 10.162, "b": 3.815, "c": 7.304, "beta": 130.69}, "sites": [["Zr", "4i", 0.4094, 0, 0.615], ["Ti", "2a", 0, 0, 0], ["In", "4i", 0.215, 0, 0.8122]], "relaxed_in": "r²SCAN", "starting_structure": "a calculated one from the Alexandria database"}, "ground_state": {"method": "r²SCAN", "program": "our DFT code", "energy_above_hull_meV_per_atom": 73, "magnetic_order": "antiferromagnetic"}, "run_times": {"this_property": ["Our DFT code, r²SCAN single point with Bader charges (10 atoms, 486 k-points, spin-polarised): 91 s on 16 vCPUs (Intel Xeon)."]}}